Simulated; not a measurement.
{"formula": "V5Ru3", "space_group": "Cmmm", "property": "magnetic moments under pressure", "method": {"name": "r²SCAN, from cells of slightly less and more volume with the shape and atoms relaxed, at 0 K", "program": "dft", "known_error": "In our tests of r²SCAN on three strongly magnetic metals, the net moment's fall with pressure was within 12% of the measured one in two of them, but three times too small in YFe₂, and in 29 crystals whose d ln m/d ln V was 1 or more, another meta-GGA found no magnetic order in half, and typically differed by a factor of two in the rest."}, "caution": "The crystal's structure or ground state is in some doubt; see the notes after the results.", "values": {"log_moment_slope_with_log_volume": 24.3, "hydrostatic_bulk_modulus_GPa": 238}, "structure": {"cell": {"a": 5.956, "b": 8.433, "c": 4.216}, "sites": [["V", "2a", 0, 0, 0], ["V", "4e", 0.25, 0.25, 0], ["V", "4h", 0.2441, 0, 0.5], ["Ru", "2b", 0.5, 0, 0], ["Ru", "4j", 0, 0.2518, 0.5]], "relaxed_in": "r²SCAN", "starting_structure": "a calculated one from the Alexandria database"}, "ground_state": {"method": "r²SCAN", "program": "dft", "energy_above_hull_meV_per_atom": 0, "magnetic_order": "ferrimagnetic", "kind_of_order_is_decided_in_this_method": false}, "notes_on_the_results": {"notes": ["With 2% less and more volume (steps of 0.02 in ln V), and the shape and atoms relaxed, in the same magnetic order, the pressure changes by +5.00 and −4.50 GPa, which is a bulk modulus of 238 GPa. Each 1% of volume changes a by 0.34%, b by 0.32% and c by 0.34%.", "The integral of the spin density's size, which is 0.26 μB per atom, changes by −55.74% when squeezed and by +41.64% when stretched, so d ln m/d ln V is 24.34. The net moment changes by −0.201 and +0.103 μB per formula unit.", "The remaining notes are on the crystal's structure and ground state.", "The magnetic order is undecided, since the lowest states are too close to rank with confidence. DFT often gives a metal weak moments that the real one lacks, so this one's may not be real."]}, "run_times": {"this_property": ["r²SCAN relaxation in a fixed cell, 7 runs (8 atoms, 900 k-points, spin-polarised): from 23 s (3 steps) to 35 s (4 steps) on 16 vCPUs (AMD EPYC), summing to 3.3 min."]}}